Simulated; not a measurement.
{"formula": "CuAlBrCl3", "space_group": "P1", "property": "refractive index and optical absorption", "method": {"name": "r²SCAN+rVV10 by independent particles, moved to HSE06's gap, without excitons, local fields, phonons or spin–orbit coupling", "program": "dft", "known_error": "In our tests on 54 crystals with direct gaps over 1.2 eV, it missed the refractive index measured below the gap by 3% on average, while Abbe numbers were about a quarter too high, and absorption near the edge was often only half the measured."}, "notes": ["The onsets rest on HSE06's gap, which is too narrow in such halides, and leave out excitons, which lower a real edge and so take back part of that error. In our tests on five, that gap lay from 1.5 eV under the measured edge of absorption to 0.3 above it.", "The remaining notes are on the crystal's structure and ground state.", "r²SCAN binds monovalent Cu in halides too weakly against divalent Cu and the metal, by 0.3 to 0.5 eV for each Cu atom in our tests against measurement. So it makes the real CuCl, CuBr and CuI unstable, and halides with less Cu too stable.", "r²SCAN+rVV10 puts Cu's and Ag's filled d levels too high, so such a compound's gap is typically 1 to 2 eV too narrow, and can close."], "structure": {"cell": {"a": 5.365, "b": 5.383, "c": 6.292, "alpha": 65.98, "beta": 65.29, "gamma": 90.62}, "sites": [["Cu", "1a", 0, 0, 0], ["Al", "1a", 0.7465, 0.2343, 0.5086], ["Br", "1a", 0.1337, 0.6011, 0.2567], ["Cl", "1a", 0.3998, 0.3553, 0.7489], ["Cl", "1a", 0.6296, 0.1254, 0.2636], ["Cl", "1a", 0.8573, 0.882, 0.747]], "relaxed_in": "r²SCAN+rVV10", "starting_structure": "a calculated one from the Open Quantum Materials Database"}, "values": {"refractive_index_at_long_wavelengths": 1.77, "electronic_permittivity": 3.12, "refractive_index_at_589_nm": 1.79, "refractive_index_at_589_nm_by_polarisation": {"at 32° from b": 1.78, "at 22° from a": 1.79, "at 61° from b": 1.81}, "birefringence_at_long_wavelengths": 0.029, "birefringence_at_589_nm": 0.032, "abbe_number": 42, "onset_of_direct_absorption_at_1_per_μm_eV": 4.73, "onset_above_band_gap_eV": 0.21, "onset_of_direct_absorption_at_10_per_μm_eV": 6.0, "direct_absorption_at_589_nm_per_μm": 0, "efficiency_of_an_ideal_solar_cell_0.5_μm_thick_by_direct_absorption_percent": 0.0}, "ground_state": {"method": "r²SCAN+rVV10", "program": "dft", "energy_above_hull_meV_per_atom": 37, "magnetic_order": "none"}, "notes_on_the_results": {"notes": ["Every transition is moved up by 1.41 eV, which makes the least direct gap 4.57 eV, as in HSE06. The band gap in HSE06 is 4.52 eV, and without phonons nothing is absorbed between the two.", "The transition across r²SCAN+rVV10's least direct gap, at Γ, is weak: its Kane energy 2|p|²/m is 0.31 eV, as a mean over polarisations. The first transition at that point whose mean Kane energy is 1 eV or more lies 2.41 eV higher.", "Some polarisation reaches 1 per μm at 4.67 eV, and at 4.76 eV all of them do, a spread of 0.09 eV. The first polarisation lies at 27° from b and the last at 25° from c, 86° apart.", "Up to 12 eV, the mean ε₂, smoothed by 0.1 eV, has peaks of 1.6 at 6.6 eV, 1.7 at 7.6 eV and 5.2 at 10.3 eV."]}, "run_times": {"this_property": ["HSE06 single point with band energies (6 atoms, 45 k-points, bands at 8 k-points): 5 s on 16 vCPUs (AMD EPYC).", "r²SCAN+rVV10 single point with independent-particle optics (6 atoms, 150 k-points, 53 bands, k·p interpolation between the k-points): 60 s on 4 vCPUs (Intel Xeon).", "r²SCAN+rVV10 single point with independent-particle optics (6 atoms, 150 k-points, 1 k-point for the optics, 13 empty bands): 52 s on 4 vCPUs (Intel Xeon).", "Together these used 8.8 vCPU-minutes."]}}